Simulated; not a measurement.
{"formula": "Ag5SbS4", "space_group": "Immm", "property": "Bader charges", "method": {"name": "r²SCAN, with Bader's analysis of the density", "program": "our DFT code", "known_error": "In our tests on over 100 crystals, our DFT code's and VASP's mean charges of an element differed by 0.01 e in the median, and by about 0.3 e at most, in perchlorates, where our DFT code's match a calculation with all the electrons."}, "notes": ["A Bader charge is not an oxidation state: in a salt it's usually smaller, and in an alloy it also counts how the atoms share the space.", "Our own script averages the atoms' charges, and gives any maximum of the density on a bond between two like atoms of a non-metal or metalloid to those atoms.", "The values leave out spin–orbit coupling.", "The remaining notes are on the crystal's structure and ground state.", "r²SCAN puts Cu's and Ag's filled d levels too high, so such a compound's gap is typically 0.6 to 1.1 eV too narrow, and can close."], "caution": "The crystal's structure or ground state is in some doubt; see the notes after the results.", "values": {"mean_charges_e": {"Ag": 0.4, "Sb": 1.3, "S": -0.83}, "mean_basin_volumes_Å3": {"Ag": 20.6, "Sb": 19.6, "S": 21.9}}, "structure": {"cell": {"a": 3.969, "b": 7.39, "c": 14.326}, "sites": [["Ag", "2a", 0, 0, 0], ["Ag", "8l", 0, 0.2689, 0.3212], ["Sb", "2d", 0.5, 0, 0.5], ["S", "4h", 0, 0.2619, 0.5], ["S", "4j", 0.5, 0, 0.3085]], "relaxed_in": "r²SCAN", "starting_structure": "a calculated one from the Alexandria database"}, "ground_state": {"method": "r²SCAN", "program": "our DFT code", "energy_above_hull_meV_per_atom": 107, "magnetic_order": "none"}, "notes_on_the_results": {"notes": ["The remaining notes are on the crystal's structure and ground state.", "Another structure of this formula, a measured one (COD 9013429) in space group Cmc2_1, lies 98 meV per atom below the crystal."]}, "run_times": {"this_property": ["Our DFT code, r²SCAN single point with Bader charges (10 atoms, 192 k-points): 16 s on 4 vCPUs (Intel Xeon)."]}}